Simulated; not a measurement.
{"formula": "Ba3GeO5", "space_group": "P-43m", "property": "Pockels effect", "method": {"name": "r²SCAN perturbation theory for χ⁽²⁾, the Raman tensors, the Born charges and the vibrations at Γ, in a clamped cell at 0 K and at low optical frequency", "program": "The DFT code, with our own scripts for combining those by Veithen, Gonze and Ghosez's formula", "known_error": "In our tests on ten bulk crystals with gaps over 1.5 eV in r²SCAN, a main entry was typically 16% from the measured one and 0.6 to 1.3 times it, but three or four times off against films of AlN and GaN, and other entries were rougher."}, "notes": ["r is in Voigt's notation, with x, y and z along a, b and c. Symmetry gives the entries that aren't listed, and all change sign in the inverted crystal.", "Each largest value is over all polarisations of the light and directions of the field. The field's sense, which isn't given, is the one that makes r positive, and its parts' signs follow that.", "A field E changes the refractive index n by −n³rE/2.", "A direction in square brackets is a lattice vector's.", "The remaining notes are on the crystal's structure and ground state.", "The gap in r²SCAN is typically 20 to 30% too narrow, by our tests."], "structure": {"cell": {"a": 5.57}, "sites": [["Ba", "3c", 0, 0.5, 0.5], ["Ge", "1a", 0, 0, 0], ["O", "1b", 0.5, 0.5, 0.5], ["O", "4e", 0.1828, 0.1828, 0.1828]], "relaxed_in": "r²SCAN", "starting_structure": "a calculated one from the Open Quantum Materials Database"}, "values": {"largest_r_pm_per_V": 6.4, "largest_n3r_pm_per_V": 40.6, "largest_n3r_over_the_permittivity_along_the_field_pm_per_V": 2.55, "of_the_largest_r": {"light_polarised": "along [111]", "field": "along [111]", "electrons_part_pm_per_V": 2.38, "ions_part_pm_per_V": 4.03, "clamped_permittivity_along_the_field": 15.9, "vibrations_that_give_most": [{"frequency_cm-1": 157, "part_pm_per_V": 2.5, "kinetic_energy": "39% on Ba, 30% on O and 30% on Ge"}, {"frequency_cm-1": 102, "part_pm_per_V": 0.83, "kinetic_energy": "80% on Ba and 12% on O"}, {"frequency_cm-1": 353, "part_pm_per_V": 0.82, "kinetic_energy": "72% on O and 26% on Ge"}]}, "r_pm_per_V": {"r41": -5.55}, "electrons_parts_pm_per_V": {"r41": -2.06}, "ions_parts_pm_per_V": {"r41": -3.49}, "refractive_index": 1.851}, "measured": ["Measured on Ba3GeO5 (tetragonal): refractive index 1.9 (at 589 nm, least principal value)."], "ground_state": {"method": "r²SCAN", "program": "dft", "energy_above_hull_meV_per_atom": 73, "magnetic_order": "none"}, "notes_on_the_results": {"notes": ["The electrons' response keeps r²SCAN's own gap, which is about 2.9 eV on its k-mesh, though a mesh can miss the band edges. The cell is clamped, as above its acoustic resonances, so the part that a piezoelectric strain adds is left out.", "The product n³r is largest for about the same light and field as r.", "The ratio of n³r to the clamped permittivity along the field is largest for about the same light and field as r.", "The remaining notes are on the crystal's structure and ground state.", "The crystal lies 73 meV per atom above another structure of this formula, one from the Materials Project in space group P4/ncc."]}, "run_times": {"this_property": ["r²SCAN DFPT Raman tensors and χ⁽²⁾ with their ground state (9 atoms, 4×4×4 k-mesh, further k-points of its own for the field's response): 35 s on 16 vCPUs (Intel Xeon).", "r²SCAN DFPT Γ-point phonons, permittivity and Born charges with their ground state (9 atoms, 5×5×5 k-mesh, further k-points of its own for the field's response): 27 s on 16 vCPUs (Intel Xeon).", "Together these used 17 vCPU-minutes."]}}